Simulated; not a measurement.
{"formula": "V2NiPd", "space_group": "P4/mmm", "property": "optical response and colour of a metal", "method": {"name": "r²SCAN", "program": "dft", "known_error": "In our tests on 21 metals, its reflectance near 633 nm missed the measured one by 4 percentage points in the median, but by 19 to 28 in copper, TiN and AuAl₂, and in an earlier test by 38 in VN."}, "notes": ["The spectrum is that of independent particles, without local fields or spin–orbit coupling. The free electrons' damping isn't calculated, but taken as 0.1 eV. The transitions between bands are smeared by 0.1 eV, and their lifetimes, which would smooth peaks and dips, are left out.", "A reflectance is a flat surface's at normal incidence, and the colour is that of its mirror reflection in daylight. They and ε are means over polarisations. The film is free-standing and has that mean ε, and the sunlight is AM1.5G. The sphere is far smaller than the wavelength, and a value for a range is a mean over photon energy. The dip is the lowest clear local minimum from 390 to 750 nm, and its place is only rough.", "These are the figures of the magnetic order that is given, and can change much with that order. The plasma energy and colour can be far off if the moments are false.", "The lowest plasmon is taken as the first energy at which ε₁ rises through zero with an ε₂ under 2, or under 5 if that zero is sharp. The strongest peak of energy loss can lie far higher. Over 8 eV ε₁ often grazes zero, so the plasmon can be many eV wide, and another zero could have counted. Its energy hasn't been tested against measurement.", "The remaining notes are on the crystal's structure and ground state.", "r²SCAN can give a metal moments that are too large, or that the real one lacks, and can choose the wrong order."], "values": {"unscreened_plasma_energy_of_free_electrons_eV": 4.41, "least_unscreened_plasma_energy_over_polarisations_eV": 4.06, "polarisation_of_plasmon_and_onset": "along c", "lowest_plasmon_eV": 11.45, "interband_onset_eV": null, "reflectance_percent": {"450 nm": 60, "550 nm": 57, "633 nm": 58, "650 nm": 59}, "permittivity_at_633_nm": {"ε1": 1.4, "ε2": 28}, "dip_in_reflectance": {"wavelength_nm": 540, "reflectance_percent": 57}, "interband_ε2": {"0.5 eV": 64, "0.75 eV": 54, "1 eV": 44, "1.25 eV": 32, "1.5 eV": 29, "2 eV": 28, "3 eV": 22, "5 eV": 9.6}, "colour_CIELAB": {"L*": 81, "a*": 1, "b*": -2, "C*": 2}, "sunlight_absorbed_by_an_opaque_piece_percent": 38, "daylight_through_a_10_nm_film_percent": 15, "width_of_hyperbolic_range_eV": 0.0, "absorption_of_a_small_sphere_in_water_um2_per_um3": {"400 to 700 nm": 10, "700 to 1350 nm": 4.5}, "mean_interband_ε2_from_800_to_2500_nm": 43}, "structure": {"cell": {"a": 2.634, "c": 7.485}, "sites": [["V", "2g", 0, 0, 0.2341], ["Ni", "1c", 0.5, 0.5, 0], ["Pd", "1d", 0.5, 0.5, 0.5]], "relaxed_in": "r²SCAN", "starting_structure": "a calculated one from the Alexandria database"}, "ground_state": {"method": "r²SCAN", "program": "dft", "energy_above_hull_meV_per_atom": 64, "magnetic_order": "antiferromagnetic"}, "notes_on_the_results": {"notes": ["The free electrons' plasma energy is 4.41 eV (4.1 across c and 5.0 along c). The plasmon is given for light polarised along c, where the crystal conducts best. That polarisation's ε₁ first rises through zero at 1.41 eV, but with an ε₂ of 23 that is too damped to count as a plasmon. The lowest zero that is sharp, or has little loss, is the plasmon at 11.45 eV.", "For light polarised along c, the ε₂ of the transitions between bands is already over 1 at 0.3 eV, the lowest energy that is looked at, so no onset is given. A clear window, in which it stays under 1 just above the plasmon, is looked for only where the plasmon lies under 5 eV.", "At 633 nm, depending on the polarisation, it reflects 60% across c and 55% along c, a contrast of 5 points.", "The absorption of a small sphere of it in water has no strong, clear peak between 0.5 and 5 eV, but rises to 53 μm² per μm³ by 5 eV. The sphere's plasmon needs ε₁ near −3.5 and a small ε₂.", "From 3.27 eV to 3.43 eV, ε₁ is negative for one polarisation and positive for another, and that is the widest of several such stretches. But to count as hyperbolic it has to be larger in size than ε₂ in both, and no such range is 0.05 eV wide. Within that stretch it comes nearest at 3.36 eV, where ε is −9.4 + 22i across c and 0.75 + 16i along c."]}, "run_times": {"this_property": ["r²SCAN single point with independent-particle optics (8 atoms, 1,944 k-points, 138 bands, k·p interpolation between the k-points, spin-polarised): 94 s on 16 vCPUs (AMD EPYC)."]}}